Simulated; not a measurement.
{"formula": "Cu2FeSiSe4", "space_group": "I-42m", "property": "refractive index and optical absorption", "method": {"name": "r²SCAN by independent particles, moved to HSE06's gap, without excitons, local fields, phonons or spin–orbit coupling", "program": "dft", "known_error": "We have no test on magnets, and in our tests on 54 other crystals with direct gaps over 1.2 eV, it missed the refractive index measured below the gap by 3% on average."}, "notes": ["HSE06 can open a false gap in a magnetic chalcogenide, pnictide or intermetallic compound of V, Cr, Fe, Co or Ni that is really a metal, or make a real gap far too wide: in one of our tests three times the measured one.", "The onsets share the error of HSE06's gap. In our tests on 44 magnetic insulators of 3d metals, HSE06 missed the measured gap, mostly an edge of absorption, by 0.7 eV on average, and was usually too wide.", "The remaining notes are on the crystal's structure and ground state.", "r²SCAN can choose the wrong magnetic order, or give one to a crystal that really has none."], "caution": "Some of these results are doubtful; see the notes after them.", "structure": {"cell": {"a": 5.562, "c": 10.89}, "sites": [["Cu", "4d", 0, 0.5, 0.25], ["Fe", "2a", 0, 0, 0], ["Si", "2b", 0, 0, 0.5], ["Se", "8i", 0.2384, 0.2384, 0.3758]], "relaxed_in": "r²SCAN", "starting_structure": "a calculated one from the Materials Project"}, "values": {"refractive_index_at_long_wavelengths": 2.74, "electronic_permittivity": 7.5, "refractive_index_at_589_nm": 3.11, "refractive_index_at_589_nm_by_polarisation": {"across c": 3.08, "along c": 3.17}, "birefringence_at_long_wavelengths": 0.068, "birefringence_at_589_nm": 0.095, "abbe_number": null, "onset_of_direct_absorption_at_1_per_μm_eV": 2.36, "onset_above_band_gap_eV": 0.3, "onset_of_direct_absorption_at_10_per_μm_eV": 2.57, "direct_absorption_at_589_nm_per_μm": 0, "efficiency_of_an_ideal_solar_cell_0.5_μm_thick_by_direct_absorption_percent": 13.7}, "ground_state": {"method": "r²SCAN", "program": "dft", "energy_above_hull_meV_per_atom": 19, "magnetic_order": "antiferromagnetic"}, "notes_on_the_results": {"notes": ["Every transition is moved up by 1.40 eV, which makes the least direct gap 2.24 eV, as in HSE06. The band gap in HSE06 is 2.06 eV, and without phonons nothing is absorbed between the two.", "The transition across r²SCAN's least direct gap is weak: its Kane energy 2|p|²/m is 0.01 eV, as a mean over polarisations (0.02 across c and 0.00 along c). The first transition at that point whose mean Kane energy is 1 eV or more lies 2.35 eV higher.", "The polarisations' onsets lie close together: their spread, from where one reaches 1 per μm to where all do, is 0.03 eV.", "Up to 9 eV, the mean ε₂, smoothed, has peaks of 6.5 at 2.8 eV, 8.8 at 5.6 eV and 8.2 at 8.6 eV.", "The mean index rises by 0.6649 from 656 to 486 nm, for an Abbe number of 3.2, which doesn't count, since the crystal absorbs at or near those wavelengths.", "Sunlight (AM1.5G) offers 13.2 mA/cm² above the band gap of 2.06 eV, of which a film 500 nm thick on a mirror, with no reflection at its front, absorbs 8.5. With only the radiative loss of a perfect absorber with that gap, a film's efficiency would be 13.7%. That is as uncertain as the absorption near the edge.", "The shift exceeds the gap that it corrects, so the strength of the absorption near the edge is uncertain. Where that absorption is strong, the index is uncertain too, even at long wavelengths. In a magnet one shift for all transitions is crude, and those within an ion's own shell, which colour many such crystals, are missing.", "The order of its spins splits polarisations that the given structure makes alike, so the spread of the onsets is unsure, and the birefringence may owe something to that order.", "The remaining notes are on the crystal's structure and ground state.", "Without a U, the gap in r²SCAN of a compound with moments on an open d shell can be several times too narrow."]}, "run_times": {"this_property": ["HSE06 single point with band energies (16 atoms, 24 k-points, bands at 4 k-points, spin-polarised): 6.1 min on 16 vCPUs (AMD EPYC).", "r²SCAN single point with independent-particle optics, 2 runs (16 atoms, 128 k-points, spin-polarised): 77 s (1 k-point for the optics, 33 empty bands) and 20 min (75 empty bands) on 16 vCPUs (AMD EPYC).", "Together these used 7.4 vCPU-hours."]}}